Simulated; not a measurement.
{"formula": "SrW2Si2C", "space_group": "P4/mmm", "property": "optical response and colour of a metal", "method": {"name": "r²SCAN", "program": "dft", "known_error": "In our tests on 21 metals, its reflectance near 633 nm missed the measured one by 4 percentage points in the median, but by 19 to 28 in copper, TiN and AuAl₂, and in an earlier test by 38 in VN."}, "notes": ["The spectrum is that of independent particles, without local fields or spin–orbit coupling. The free electrons' damping isn't calculated, but taken as 0.1 eV. The transitions between bands are smeared by 0.1 eV, and their lifetimes, which would smooth peaks and dips, are left out.", "A reflectance is a flat surface's at normal incidence, and the colour is that of its mirror reflection in daylight. They and ε are means over polarisations. The film is free-standing and has that mean ε, and the sunlight is AM1.5G. The sphere is far smaller than the wavelength, and a value for a range is a mean over photon energy.", "The lowest plasmon is taken as the first energy at which ε₁ rises through zero with an ε₂ under 2, or under 5 if that zero is sharp. The strongest peak of energy loss can lie far higher. Over 8 eV ε₁ often grazes zero, so the plasmon can be many eV wide, and another zero could have counted. Its energy hasn't been tested against measurement."], "structure": {"cell": {"a": 4.208, "c": 5.599}, "sites": [["Sr", "1a", 0, 0, 0], ["W", "2e", 0, 0.5, 0.5], ["Si", "2h", 0.5, 0.5, 0.2247], ["C", "1b", 0, 0, 0.5]], "relaxed_in": "r²SCAN", "starting_structure": "a calculated one from the Alexandria database"}, "values": {"unscreened_plasma_energy_of_free_electrons_eV": 3.68, "least_unscreened_plasma_energy_over_polarisations_eV": 2.33, "polarisation_of_plasmon_and_onset": "across c", "lowest_plasmon_eV": 17.49, "interband_onset_eV": null, "reflectance_percent": {"450 nm": 47, "550 nm": 52, "633 nm": 51, "650 nm": 52}, "permittivity_at_633_nm": {"ε1": 6.2, "ε2": 21}, "interband_ε2": {"0.5 eV": 21, "0.75 eV": 18, "1 eV": 19, "1.25 eV": 20, "1.5 eV": 21, "2 eV": 21, "3 eV": 13, "5 eV": 9.2}, "colour_CIELAB": {"L*": 77, "a*": -2, "b*": 5, "C*": 5}, "sunlight_absorbed_by_an_opaque_piece_percent": 49, "daylight_through_a_10_nm_film_percent": 22, "width_of_hyperbolic_range_eV": 0.0, "absorption_of_a_small_sphere_in_water_um2_per_um3": {"400 to 700 nm": 13, "700 to 1350 nm": 4.6}, "mean_interband_ε2_from_800_to_2500_nm": 20}, "ground_state": {"method": "r²SCAN", "program": "dft", "energy_above_hull_meV_per_atom": 91, "magnetic_order": "none"}, "notes_on_the_results": {"notes": ["The free electrons' plasma energy is 3.68 eV (4.2 across c and 2.3 along c). The plasmon is given for light polarised across c, where the crystal conducts best. That polarisation's ε₁ first rises through zero at 0.87 eV, but with an ε₂ of 23 that is too damped to count as a plasmon. The lowest zero that is sharp, or has little loss, is the plasmon at 17.49 eV.", "Up to 8 eV, the mean ε₂ of the transitions between bands has a local peak of 23 at 1.8 eV. For light polarised across c, the ε₂ of the transitions between bands is already over 1 at 0.3 eV, the lowest energy that is looked at, so no onset is given. A clear window, in which it stays under 1 just above the plasmon, is looked for only where the plasmon lies under 5 eV.", "At 633 nm, depending on the polarisation, it reflects 54% across c and 47% along c, a contrast of 7 points.", "The absorption of a small sphere of it in water has no strong, clear peak between 0.5 and 5 eV, but rises to 56 μm² per μm³ by 5 eV. The sphere's plasmon needs ε₁ near −3.5 and a small ε₂.", "From 3.68 eV to 5.38 eV, ε₁ is negative for one polarisation and positive for another, and that is the widest of several such stretches. But to count as hyperbolic it has to be larger in size than ε₂ in both, and no such range is 0.05 eV wide. Within that stretch it comes nearest at 3.88 eV, where ε is −2.3 + 14i across c and 2.5 + 16i along c."]}, "run_times": {"this_property": ["r²SCAN single point with independent-particle optics (6 atoms, 576 k-points, 72 bands, k·p interpolation between the k-points): 57 s on 4 vCPUs (Intel Xeon)."]}}